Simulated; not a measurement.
{"formula": "ScRuCu2", "space_group": "P4/mmm", "property": "Bader charges", "method": {"name": "r²SCAN, with Bader's analysis of the density", "program": "our DFT code", "known_error": "In our tests on over 100 crystals, our DFT code's and VASP's mean charges of an element differed by 0.01 e in the median, and by about 0.3 e at most, in perchlorates, where our DFT code's match a calculation with all the electrons."}, "notes": ["A Bader charge is not an oxidation state: in a salt it's usually smaller, and in an alloy it also counts how the atoms share the space.", "Our own script averages the atoms' charges, and gives any maximum of the density on a bond between two like atoms of a non-metal or metalloid to those atoms.", "Electrons between the atoms, as in an electride, count as an atom's unless the density has a maximum there.", "The remaining notes are on the crystal's structure and ground state.", "r²SCAN can give a metal moments that are too large, or that the real one lacks, and can choose the wrong order."], "caution": "The crystal's structure or ground state is in some doubt; see the notes after the results.", "structure": {"cell": {"a": 3.754, "c": 3.966}, "sites": [["Sc", "1a", 0, 0, 0], ["Ru", "1c", 0.5, 0.5, 0], ["Cu", "2e", 0, 0.5, 0.5]], "relaxed_in": "r²SCAN", "starting_structure": "a calculated one from the Alexandria database"}, "values": {"mean_charges_e": {"Sc": 1.52, "Ru": -0.8, "Cu": -0.36}, "mean_basin_volumes_Å3": {"Sc": 9.6, "Ru": 18.7, "Cu": 13.8}}, "ground_state": {"method": "r²SCAN", "program": "our DFT code", "energy_above_hull_meV_per_atom": 89, "magnetic_order": "ferromagnetic"}, "notes_on_the_results": {"notes": ["The remaining notes are on the crystal's structure and ground state.", "The ground state leaves out spin–orbit coupling, which is strong on Ru, and can change or remove the moments, and with them the order and any gap."]}, "run_times": {"this_property": ["Our DFT code, r²SCAN single point with Bader charges (4 atoms, 4,608 k-points, spin-polarised): 2.3 min on 4 vCPUs (Intel Xeon)."]}}